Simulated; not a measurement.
{"formula": "Ba6Mg7", "space_group": "R-3m", "property": "magnetic moments under pressure", "method": {"name": "r²SCAN, from cells of slightly less and more volume with the shape and atoms relaxed, at 0 K", "program": "dft", "known_error": "In our tests of r²SCAN on three strongly magnetic metals, the net moment's fall with pressure was within 12% of the measured one in two of them, but three times too small in YFe₂, and in 29 crystals whose d ln m/d ln V was 1 or more, another meta-GGA found no magnetic order in half, and typically differed by a factor of two in the rest."}, "caution": "The crystal's structure or ground state is in some doubt; see the notes after the results.", "values": {"log_moment_slope_with_log_volume": 2.59, "hydrostatic_bulk_modulus_GPa": 16.2}, "structure": {"cell": {"a": 6.818, "c": 37.876}, "sites": [["Ba", "6c", 0, 0, 0.1734], ["Ba", "6c", 0, 0, 0.345], ["Ba", "6c", 0, 0, 0.447], ["Mg", "3a", 0, 0, 0], ["Mg", "18h", 0.1575, 0.8425, 0.9296]], "relaxed_in": "r²SCAN", "starting_structure": "a calculated one from the Alexandria database"}, "ground_state": {"method": "r²SCAN", "program": "dft", "energy_above_hull_meV_per_atom": 56, "magnetic_order": "antiferromagnetic"}, "notes_on_the_results": {"notes": ["With 2% less and more volume (steps of 0.02 in ln V), and the shape and atoms relaxed, in the same magnetic order, the pressure changes by +0.34 and −0.31 GPa, which is a bulk modulus of 16.2 GPa. Each 1% of volume changes a by 0.36% and c by 0.28%.", "The integral of the spin density's size, which is 0.20 μB per atom, changes by −4.85% when squeezed and by +5.49% when stretched, so d ln m/d ln V is 2.59.", "The remaining notes are on the crystal's structure and ground state.", "DFT often gives a metal weak moments that the real one lacks, so this one's may not be real.", "In its magnetic order, a distortion strains the crystal by up to 0.6% and shifts atoms by up to 0.02 Å, which is averaged out in the structure that is given."]}, "run_times": {"this_property": ["r²SCAN relaxation in a fixed cell, 9 runs (26 atoms, 96 k-points, spin-polarised): from 70 s (1 step) to 7.0 min (3 steps) on 16 vCPUs, summing to 40 min."]}}